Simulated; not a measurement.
{"formula": "MgZnSeS", "space_group": "R3m", "property": "band gap", "method": {"name": "HSE06, without phonons or spin–orbit coupling, but for the values that name the coupling", "program": "dft", "known_error": "In our tests on 150 semiconductors to which it gave 1 to 4 eV, HSE06 missed the measured gap by 0.3 eV on average, and was up to about 1 eV too narrow in ionic ones."}, "notes": ["The change that spin–orbit coupling makes to the gap is from HSE06 made self-consistent with it.", "In our tests on 16 gaps under 4 eV, HSE06 with the coupling was 0.2 eV narrower than measured on average, and it can be 1 eV narrower in an ionic crystal."], "values": {"band_gap_eV": 3.03, "gap_type": "direct", "valence_top_at": "Γ", "conduction_bottom_at": "Γ", "least_direct_gap_eV": 3.03, "band_gap_with_spin_orbit_eV": 2.9, "least_direct_gap_with_spin_orbit_eV": 2.9}, "structure": {"cell": {"a": 4.01, "c": 19.619}, "sites": [["Mg", "3a", 0, 0, 0], ["Zn", "3a", 0, 0, 0.4922], ["Se", "3a", 0, 0, 0.8683], ["S", "3a", 0, 0, 0.373]], "relaxed_in": "r²SCAN", "starting_structure": "a calculated one from the Alexandria database"}, "ground_state": {"method": "r²SCAN", "program": "dft", "energy_above_hull_meV_per_atom": 26, "band_gap_eV": 2.53, "magnetic_order": "none"}, "run_times": {"this_property": ["HSE06 single point (4 atoms, 108 k-points): 11 s on 16 vCPUs (AMD EPYC).", "r²SCAN+SOC single point with band energies (4 atoms, 64 k-points, with a search for the band edges): 15 s on 4 vCPUs (AMD EPYC).", "HSE06+SOC single point (4 atoms, 108 k-points): 24 s on 16 vCPUs (AMD EPYC).", "Together these used 10 vCPU-minutes."]}}